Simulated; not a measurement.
{"formula": "Au2Ga2Sn", "space_group": "P6_3/mmc", "property": "optical response and colour of a metal", "method": {"name": "r²SCAN", "program": "dft", "known_error": "In our tests on 21 metals, its reflectance near 633 nm missed the measured one by 4 percentage points in the median, but by 19 to 28 in copper, TiN and AuAl₂, and in an earlier test by 38 in VN."}, "notes": ["The spectrum is that of independent particles, without local fields or spin–orbit coupling. The free electrons' damping isn't calculated, but taken as 0.1 eV. The transitions between bands are smeared by 0.1 eV, and their lifetimes, which would smooth peaks and dips, are left out.", "A reflectance is a flat surface's at normal incidence, and the colour is that of its mirror reflection in daylight. They and ε are means over polarisations. The film is free-standing and has that mean ε, and the sunlight is AM1.5G. The sphere is far smaller than the wavelength, and a value for a range is a mean over photon energy.", "r²SCAN puts the filled d bands of Au too high, so any transitions from them begin too low, in a true metal by some tenths of an eV.", "The lowest plasmon is taken as the first energy at which ε₁ rises through zero with an ε₂ under 2, or under 5 if that zero is sharp. The strongest peak of energy loss can lie far higher. Over 8 eV ε₁ often grazes zero, so the plasmon can be many eV wide, and another zero could have counted. Its energy hasn't been tested against measurement."], "structure": {"cell": {"a": 4.28, "c": 12.853}, "sites": [["Au", "4f", "1/3", "2/3", 0.1368], ["Ga", "4f", "1/3", "2/3", 0.5652], ["Sn", "2b", 0, 0, 0.25]], "relaxed_in": "r²SCAN", "starting_structure": "a calculated one, made by putting other elements into a structure from the Materials Project or the Crystallography Open Database and relaxing it with the learned potential PET-OMat"}, "values": {"unscreened_plasma_energy_of_free_electrons_eV": 6.5, "least_unscreened_plasma_energy_over_polarisations_eV": 4.68, "polarisation_of_plasmon_and_onset": "across c", "lowest_plasmon_eV": 13.59, "interband_onset_eV": null, "reflectance_percent": {"450 nm": 77, "550 nm": 76, "633 nm": 74, "650 nm": 73}, "permittivity_at_633_nm": {"ε1": -20, "ε2": 36}, "interband_ε2": {"0.5 eV": 72, "0.75 eV": 51, "1 eV": 35, "1.25 eV": 38, "1.5 eV": 42, "2 eV": 33, "3 eV": 10, "5 eV": 4.4}, "plasmonic_quality_−ε1/ε2_at_633_nm": 0.57, "colour_CIELAB": {"L*": 90, "a*": 0, "b*": -1, "C*": 1}, "sunlight_absorbed_by_an_opaque_piece_percent": 25, "daylight_through_a_10_nm_film_percent": 13, "width_of_hyperbolic_range_eV": 0.0, "absorption_of_a_small_sphere_in_water_um2_per_um3": {"400 to 700 nm": 8.3, "700 to 1350 nm": 3.0}, "mean_interband_ε2_from_800_to_2500_nm": 44}, "ground_state": {"method": "r²SCAN", "program": "dft", "energy_above_hull_meV_per_atom": 0, "magnetic_order": "none"}, "notes_on_the_results": {"notes": ["The free electrons' plasma energy is 6.50 eV (7.2 across c and 4.7 along c). The plasmon is given for light polarised across c, where the crystal conducts best. With the transitions between bands, the lowest plasmon lies at 13.59 eV, where that polarisation's ε₁ rises through zero and ε₂, with the free electrons' part, is 0.97.", "Up to 8 eV, the mean ε₂ of the transitions between bands has local peaks of 45 at 1.6 eV and 5.3 at 4.7 eV. For light polarised across c, the ε₂ of the transitions between bands is already over 1 at 0.3 eV, the lowest energy that is looked at, so no onset is given. A clear window, in which it stays under 1 just above the plasmon, is looked for only where the plasmon lies under 5 eV.", "At 633 nm, depending on the polarisation, it reflects 76% across c and 70% along c, a contrast of 6 points.", "Between 0.5 and 5 eV, a small sphere of it in water absorbs with its most prominent peak at 4.33 eV, where its cross-section for each volume is 135 μm² per μm³ and ε is −3.3 + 2.9i for the polarisation that absorbs most. The sphere's plasmon needs ε₁ near −3.5 and a small ε₂.", "From 1.00 eV to 1.61 eV, ε₁ is negative for one polarisation and positive for another. But to count as hyperbolic it has to be larger in size than ε₂ in both, and no such range is 0.05 eV wide. Within that stretch it comes nearest at 1.24 eV, where ε is −22 + 38i across c and 13 + 43i along c."]}, "run_times": {"this_property": ["r²SCAN single point with independent-particle optics (10 atoms, 400 k-points, 139 bands, k·p interpolation between the k-points): 83 s on 4 vCPUs (AMD EPYC)."]}}